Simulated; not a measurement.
{"formula": "Ce3Os", "space_group": "Pnma", "property": "plasma frequency and Fermi velocity", "method": {"name": "r²SCAN", "program": "The DFT code and BoltzTraP2 26.3.1", "known_error": "In our tests on 28 metals, its plasma frequencies missed the measured ones by 13% in the median and were mostly too high, most of all in the magnets Fe and FeSn, at 1.7 and 2.6 times the measured."}, "notes": ["BoltzTraP2 interpolated the bands from 1400 irreducible k-points. The sums over the Fermi surface are at 300 K, without spin–orbit coupling. The plasma frequency is Drude's, unscreened. All electrons are taken to have one mean free path λ, which isn't calculated. Correlations that make electrons heavier are left out.", "These are the figures of the magnetic order that is given, and can change much with that order.", "Where Ce's 4f states lie at the Fermi level, their correlation can make the real velocity and plasma frequency far lower.", "The remaining notes are on the crystal's structure and ground state.", "r²SCAN leaves the 4f electron of trivalent Ce at the Fermi level, which can make an insulator a metal. A partly filled 4f shell has several states in r²SCAN, and a calculation can end in one that is up to 0.1 eV per atom above the lowest.", "r²SCAN can give a metal moments that are too large, or that the real one lacks, and can choose the wrong order."], "caution": "Some of these results are doubtful; see the notes after them.", "values": {"plasma_frequency_eV": 1.67, "rms_fermi_velocity_1e5_m_per_s": 1.35, "resistivity_times_mean_free_path_1e-16_ohm_m2": 29.7, "lowest_plasma_frequency_eV": 1.45, "highest_plasma_frequency_eV": 1.93, "resistivity_times_mean_free_path_along_best_axis_1e-16_ohm_m2": 25.0, "resistivity_times_mean_free_path_along_worst_axis_1e-16_ohm_m2": 33.3, "spin_polarisation_of_current_percent": -45}, "structure": {"cell": {"a": 7.2, "b": 9.82, "c": 6.395}, "sites": [["Ce", "4c", 0.0573, 0.25, 0.1373], ["Ce", "8d", 0.165, 0.0654, 0.6613], ["Os", "4c", 0.374, 0.25, 0.9549]], "relaxed_in": "r²SCAN", "starting_structure": "a calculated one from the Materials Project"}, "ground_state": {"method": "r²SCAN", "program": "dft", "energy_above_hull_meV_per_atom": 16, "magnetic_order": "ferromagnetic"}, "notes_on_the_results": {"notes": ["Those differ slightly, which adds to the error of any difference between the runs, and can by itself fail a check.", "The plasma frequency is 1.93 eV along c, 1.58 along b and 1.45 along a, with a root mean square of 1.67.", "The resistivity times λ is 25.0 × 10⁻¹⁶ Ω m² along c, 32.4 along b and 33.3 along a, with a harmonic mean of 29.7.", "The mean plasma frequency is 0.88 eV for the majority spin and 1.42 eV for the minority spin, which add in squares. In these sums the two spins have 1.21 and 0.44 states per eV and atom, with root-mean-square velocities of 0.83 and 2.23 × 10⁵ m/s. With one relaxation time, the current's spin polarisation is 45%, in favour of the minority spin."]}, "run_times": {"this_property": ["r²SCAN single point with band energies, 5 runs (16 atoms, 200 k-points, spin-polarised): from 12 min (bands at 96 k-points) to 17 min (bands at 320 k-points) on 16 vCPUs (AMD EPYC), summing to 71 min.", "BoltzTraP2, band interpolation and Boltzmann transport, 5 runs (16 atoms): from 7 s (42 bands, 42 irreducible k-points) to 27 s (44 bands, 1,400 irreducible k-points) on 4 vCPUs, summing to 58 s.", "r²SCAN single point with band energies, 9 runs (16 atoms, 200 k-points, spin-polarised): from 2.0 min (bands at 280 k-points) to 3.6 min (bands at 320 k-points) on 16 vCPUs (AMD EPYC), summing to 22 min.", "Together these used 25 vCPU-hours."]}}